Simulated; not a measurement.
{"formula": "CdGeAs2", "space_group": "I-42d", "property": "point defect", "of": {"defect": "As vacancy"}, "method": {"name": "HSE06 supercell at one k-point, with the atoms held where r²SCAN+rVV10 left them after a search in PBEsol, and corrected for its size", "program": "VASP 6.6.1, with our DFT code for the band gap and the permittivities, our DFT code for the step to the valence-band top, and pydefect 0.10.1 for the correction", "known_error": "Seven anion vacancies' levels were 0.5 eV from measured ones on average. Any check of this hybrid's levels against measurement, here or in the notes, used r²SCAN's step from the supercell's highest filled level to the valence-band top. None was repeated with the hybrid's own step, which is used here. That step is calculated in our DFT code, and is taken to be the same in VASP."}, "notes": ["Only the nearest neighbours are listed, so longer bonds may be left out."], "caution": "Some of these results are doubtful; see the notes after them.", "structure": {"cell": {"a": 5.957, "c": 11.236}, "sites": [["Cd", "4a", 0, 0, 0], ["Ge", "4b", 0, 0, 0.5], ["As", "8d", 0.2784, 0.25, 0.125]], "relaxed_in": "r²SCAN+rVV10", "starting_structure": "a calculated one from the Materials Project"}, "values": {"host_band_gap_eV": 0.52, "stable_charges": [1, -1], "further_charges_may_be_stable": true, "transition_levels": [{"charges": "+1/-1", "above_valence_band_eV": 0.2, "below_conduction_band_eV": 0.32}]}, "ground_state": {"method": "r²SCAN+rVV10", "program": "our DFT code", "energy_above_hull_meV_per_atom": 0, "magnetic_order": "none"}, "notes_on_the_results": {"notes": ["Charges from +3 to −3 were calculated, in a supercell of 48 atoms whose images lie 11.0 Å apart. There, at one mean-value k-point, away from Γ, VASP relaxed 20 defect structures with PBEsol, and then, with r²SCAN+rVV10, the best at each charge that the defect held. A relaxation stops, often at its first step in the second functional, once it is predicted to gain under 4 meV more in the first or 8 meV in the second, and that gain is counted. One that runs out of steps may have up to 50 meV left. The size correction (after Kumagai and Oba) uses a static permittivity of 15.2 to 15.7 by axis, from our DFT code's perturbation theory with r²SCAN. That functional gives this crystal a direct gap of only 0.18 eV, so the permittivity is a rough one, from a coarse k-mesh that avoids the points of high symmetry.", "VASP then ran HSE06 on three of the defect's structures and on the perfect cell, with the atoms held. Those are the states that were stable in r²SCAN or might become so, and the hybrid hasn't tested any other charge. The valence-band top is the perfect cell's highest level, moved by HSE06's own step from its k-point to the true top, and the gap of 0.5 eV is HSE06's by our DFT code. The step from the perfect cell's highest filled level to the valence-band top is 0.47 eV, by two HSE06 runs in our DFT code on r²SCAN+rVV10's structures: the perfect supercell at its one k-point, and the crystal's own cell on a k-mesh. Having only one k-point shifts that level, usually downwards through the exact exchange, and counting the step from it cancels that error.", "As the Fermi level rises through the gap, the defect's charge goes from +1 to −1. (+1/−1) lies 0.20 eV above the valence-band top and 0.32 eV below the conduction-band bottom. It takes more than one electron at once, but there the charge 0 lies 0.01 eV higher, so near that a negative U isn't shown.", "Counting from the valence-band top, the study from r²SCAN+rVV10's energies, in the same gap, has (0/−1) at 0.04 eV.", "At a charge of +1, its 2 nearest Ge (at first 2.44 Å away) move about 0.25 Å inwards, and its 2 nearest Cd (at first 2.63 Å away) move about 0.25 Å outwards. At a charge of −1, one Cd atom nearby moves 1.3 Å towards the site, and then has 2 Ge at 2.81 to 2.92 Å, 3 As at 2.89 to 3.25 Å and 1 Cd at 3.45 Å.", "The remaining notes are on the crystal's structure and ground state.", "In r²SCAN+rVV10, a gap as narrow as this crystal's is often half the real one, or less."]}, "run_times": {"this_property": ["Our DFT code, r²SCAN single point, 2 runs (8 atoms): 5 s (75 k-points) and 8 s (200 k-points) on 4 vCPUs (AMD EPYC).", "Our DFT code, r²SCAN single point with band energies, 4 runs (8 atoms): from 6 s (147 k-points, bands at 3 k-points) to 13 s (5×5×5 k-mesh, bands at 4 k-points) on 4 vCPUs (AMD EPYC), summing to 39 s.", "Our DFT code, HSE06 single point (8 atoms, 75 k-points): 23 s on 16 vCPUs (AMD EPYC).", "Our DFT code, HSE06 single point with band energies (8 atoms, 75 k-points, bands at 3 k-points): 57 s on 16 vCPUs (AMD EPYC).", "Our DFT code, r²SCAN DFPT permittivity and Born charges with their ground state (8 atoms, 75 k-points): 13 min on 4 vCPUs (AMD EPYC).", "Our DFT code, r²SCAN DFPT Γ-point phonons with their ground state (8 atoms, 75 k-points): 9.9 min on 16 vCPUs (AMD EPYC).", "pydefect, finite-size charge corrections, 23 runs: 2 s each on 4 vCPUs (AMD EPYC), summing to 46 s.", "Our DFT code, HSE06 single point of the perfect supercell for the step to the valence-band top (48 atoms, 1 k-point): 11 s on 16 vCPUs (Intel Xeon).", "Our DFT code, HSE06 single point with band edges for the step to the valence-band top (8 atoms, 125 k-points): 9 s on 16 vCPUs (Intel Xeon).", "Its runs, timed or not, include those on the perfect crystal, and the semilocal search for the defect's structures."]}}